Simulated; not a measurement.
{"formula": "SrZrWO6", "space_group": "P-31c", "property": "infrared spectrum", "method": {"name": "r²SCAN, from the harmonic vibrations at Γ and the Born charges", "program": "dft", "known_error": "In our tests of r²SCAN on 200 measured infrared and Raman lines of 41 crystals, half of the frequencies were within 1.6% and nine in ten within 7%, soft ones worst, but no intensity was compared with a measurement."}, "notes": ["By symmetry, the optical modes are 3A1g + 8Eg, seen in Raman spectra alone; 5A2u + 9Eu, seen in infrared spectra alone; and 4A1u + 5A2g, seen in neither.", "Only a few kinds of bond are examined in naming a mode's motion, so it may also stretch others.", "The lines are at their harmonic, transverse frequencies. Stability away from Γ wasn't calculated. Intensities are areas, averaged over directions and for a mole of the formula as it's written. A relative one has the largest as 100, and is null where symmetry forbids the line. Brackets give the direction of the field that is absorbed. Only the main shares of the kinetic energy are given.", "The values leave out spin–orbit coupling.", "The remaining notes are on the crystal's structure and ground state.", "In a wide-gap oxide of Ti, V, Nb, Ta, Mo or W, the gap in r²SCAN is typically 0 to 15% below the measured edge of absorption, by our tests."], "caution": "Some of these results are doubtful; see the notes after them.", "values": {"infrared_active_lines": 14, "strongest_line_cm-1": 415, "its_intensity_km_per_mol": 3612, "total_intensity_km_per_mol": 10167, "highest_polar_longitudinal_frequency_cm-1": 731, "lines": [{"frequency_cm-1": 26, "symmetry": "A2g", "relative_intensity": null, "raman_active": false, "kinetic_energy": "W 55%, Zr 44%"}, {"frequency_cm-1": 38, "symmetry": "A2u (∥ c)", "relative_intensity": 0, "raman_active": false, "kinetic_energy": "Zr 61%, W 37%"}, {"frequency_cm-1": 61, "symmetry": "Eg", "relative_intensity": null, "raman_active": true, "kinetic_energy": "W 50%, O 25%, Zr 25%"}, {"frequency_cm-1": 87, "symmetry": "A2g", "relative_intensity": null, "raman_active": false, "kinetic_energy": "Zr 45%, W 30%, O 26%"}, {"frequency_cm-1": 107, "symmetry": "Eu (⊥ c)", "relative_intensity": 0, "raman_active": false, "kinetic_energy": "Sr 98%"}, {"frequency_cm-1": 123, "symmetry": "A2u (∥ c)", "relative_intensity": 5, "raman_active": false, "kinetic_energy": "Sr 64%, O 30%"}, {"frequency_cm-1": 124, "symmetry": "Eu (⊥ c)", "relative_intensity": 6, "raman_active": false, "kinetic_energy": "Sr 80%"}, {"frequency_cm-1": 165, "symmetry": "Eu (⊥ c)", "relative_intensity": 0, "raman_active": false, "kinetic_energy": "O 96%"}, {"frequency_cm-1": 176, "symmetry": "A1u", "relative_intensity": null, "raman_active": false, "kinetic_energy": "Sr 99%"}, {"frequency_cm-1": 190, "symmetry": "Eg", "relative_intensity": null, "raman_active": true, "kinetic_energy": "O 96%"}, {"frequency_cm-1": 230, "symmetry": "A2u (∥ c)", "relative_intensity": 0, "raman_active": false, "kinetic_energy": "O 72%, Sr 17%"}, {"frequency_cm-1": 243, "symmetry": "A2g", "relative_intensity": null, "raman_active": false, "kinetic_energy": "O 93%"}, {"frequency_cm-1": 260, "symmetry": "A1u", "relative_intensity": null, "raman_active": false, "kinetic_energy": "O 100%"}, {"frequency_cm-1": 270, "symmetry": "Eu (⊥ c)", "relative_intensity": 97, "raman_active": false, "kinetic_energy": "O 57%, Zr 43%"}, {"frequency_cm-1": 274, "symmetry": "Eg", "relative_intensity": null, "raman_active": true, "kinetic_energy": "Zr 51%, O 48%"}, {"frequency_cm-1": 284, "symmetry": "A1g", "relative_intensity": null, "raman_active": true, "kinetic_energy": "O 100%"}, {"frequency_cm-1": 286, "symmetry": "Eu (⊥ c)", "relative_intensity": 14, "raman_active": false, "kinetic_energy": "W 44%, Zr 27%, O 27%"}, {"frequency_cm-1": 290, "symmetry": "Eg", "relative_intensity": null, "raman_active": true, "kinetic_energy": "W 42%, O 41%, Zr 18%"}, {"frequency_cm-1": 415, "symmetry": "Eu (⊥ c)", "relative_intensity": 100, "raman_active": false, "kinetic_energy": "O 95%"}, {"frequency_cm-1": 431, "symmetry": "Eg", "relative_intensity": null, "raman_active": true, "kinetic_energy": "O 95%"}, {"frequency_cm-1": 470, "symmetry": "Eu (⊥ c)", "relative_intensity": 13, "raman_active": false, "kinetic_energy": "O 100%"}, {"frequency_cm-1": 471, "symmetry": "Eg", "relative_intensity": null, "raman_active": true, "kinetic_energy": "O 100%"}, {"frequency_cm-1": 472, "symmetry": "A2g", "relative_intensity": null, "raman_active": false, "kinetic_energy": "O 97%"}, {"frequency_cm-1": 473, "symmetry": "A2u (∥ c)", "relative_intensity": 2, "raman_active": false, "kinetic_energy": "O 93%"}, {"frequency_cm-1": 550, "symmetry": "A2u (∥ c)", "relative_intensity": 35, "raman_active": false, "kinetic_energy": "O 82%", "motion": "stretches W–O"}, {"frequency_cm-1": 557, "symmetry": "Eu (⊥ c)", "relative_intensity": 5, "raman_active": false, "kinetic_energy": "O 99%", "motion": "stretches W–O"}, {"frequency_cm-1": 566, "symmetry": "Eg", "relative_intensity": null, "raman_active": true, "kinetic_energy": "O 99%", "motion": "stretches W–O"}, {"frequency_cm-1": 627, "symmetry": "Eu (⊥ c)", "relative_intensity": 4, "raman_active": false, "kinetic_energy": "O 97%", "motion": "stretches W–O"}, {"frequency_cm-1": 640, "symmetry": "Eg", "relative_intensity": null, "raman_active": true, "kinetic_energy": "O 96%", "motion": "stretches W–O"}, {"frequency_cm-1": 656, "symmetry": "A1g", "relative_intensity": null, "raman_active": true, "kinetic_energy": "O 100%"}, {"frequency_cm-1": 658, "symmetry": "A1u", "relative_intensity": null, "raman_active": false, "kinetic_energy": "O 99%"}, {"frequency_cm-1": 687, "symmetry": "A2g", "relative_intensity": null, "raman_active": false, "kinetic_energy": "O 83%", "motion": "stretches W–O"}, {"frequency_cm-1": 789, "symmetry": "A1g", "relative_intensity": null, "raman_active": true, "kinetic_energy": "O 100%", "motion": "stretches W–O"}, {"frequency_cm-1": 790, "symmetry": "A1u", "relative_intensity": null, "raman_active": false, "kinetic_energy": "O 100%", "motion": "stretches W–O"}]}, "structure": {"cell": {"a": 5.379, "c": 10.501}, "sites": [["Sr", "2b", 0, 0, 0], ["Zr", "2c", "1/3", "2/3", 0.25], ["W", "2d", "2/3", "1/3", 0.25], ["O", "12i", 0.0231, 0.3895, 0.6465]], "relaxed_in": "r²SCAN", "starting_structure": "a calculated one from the Alexandria database"}, "ground_state": {"method": "r²SCAN", "program": "dft", "energy_above_hull_meV_per_atom": 105, "magnetic_order": "none"}, "notes_on_the_results": {"notes": ["The second strongest line, at 270 cm⁻¹, is 97% as strong as the strongest, so a small error could make them change places.", "The Born charges, as means over directions and each element's atoms, are 2.81 for Sr, 4.91 for Zr, 6.85 for W and −2.43 for O. A line's dipole needn't follow from the mean Born charges, since their principal values run from 2.28 to 6.22 for Zr, from 4.62 to 7.96 for W and from −4.08 to −1.00 for O."]}, "run_times": {"this_property": ["r²SCAN DFPT Γ-point phonons, permittivity and Born charges with their ground state (18 atoms, 48 k-points, further k-points of its own for the field's response): 24 s on 16 vCPUs (AMD EPYC)."]}}